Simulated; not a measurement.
{"formula": "Ni2CrSnO6", "space_group": "R3", "property": "plasma frequency and Fermi velocity", "method": {"name": "r²SCAN+U (U = 2.4 eV on Ni and 1 eV on Cr)", "program": "The DFT code and BoltzTraP2 26.3.1", "known_error": "In our tests on 28 metals, its plasma frequencies missed the measured ones by 13% in the median and were mostly too high, most of all in the magnets Fe and FeSn, at 1.7 and 2.6 times the measured."}, "notes": ["BoltzTraP2 interpolated the bands from 980 irreducible k-points. The sums over the Fermi surface are at 300 K, without spin–orbit coupling. The plasma frequency is Drude's, unscreened. All electrons are taken to have one mean free path λ, which isn't calculated. Correlations that make electrons heavier are left out.", "These figures depend on the U, and this method can leave a real Mott insulator metallic.", "These are the figures of the magnetic order that is given, and can change much with that order.", "The remaining notes are on the crystal's structure and ground state.", "r²SCAN+U can choose the wrong magnetic order, or give one to a crystal that really has none."], "caution": "The crystal's structure or ground state is in some doubt; see the notes after the results.", "values": {"plasma_frequency_eV": 1.17, "rms_fermi_velocity_1e5_m_per_s": 1.3, "resistivity_times_mean_free_path_1e-16_ohm_m2": 49.8, "lowest_plasma_frequency_eV": 1.16, "highest_plasma_frequency_eV": 1.2, "resistivity_times_mean_free_path_along_best_axis_1e-16_ohm_m2": 45.6, "resistivity_times_mean_free_path_along_worst_axis_1e-16_ohm_m2": 52.1, "spin_polarisation_of_current_percent": 100}, "structure": {"cell": {"a": 5.084, "c": 13.726}, "sites": [["Ni", "3a", 0, 0, 0], ["Ni", "3a", 0, 0, 0.4979], ["Cr", "3a", 0, 0, 0.6976], ["Sn", "3a", 0, 0, 0.2021], ["O", "9b", -0.0088, 0.6862, 0.0975], ["O", "9b", 0.0047, 0.299, 0.6006]], "relaxed_in": "r²SCAN+U (U = 2.4 eV on Ni and 1 eV on Cr)", "starting_structure": "a calculated one from the Alexandria database"}, "ground_state": {"method": "r²SCAN+U", "program": "dft", "energy_above_hull_meV_per_atom": 71, "magnetic_order": "ferromagnetic"}, "notes_on_the_results": {"notes": ["The plasma frequency is 1.16 eV in the ab plane and 1.20 along c, with a root mean square of 1.17.", "The resistivity times λ is 52.1 × 10⁻¹⁶ Ω m² in the ab plane and 45.6 along c, with a harmonic mean of 49.8.", "The mean plasma frequency is 1.17 eV for the majority spin and 0.00 eV for the minority spin, which add in squares. In these sums the two spins have 0.32 and 0.00 states per eV and atom. With one relaxation time, the current's spin polarisation is 100%, in favour of the majority spin.", "The remaining notes are on the crystal's structure and ground state.", "The gap depends on the magnetic order: on the k-points of the final runs in r²SCAN+U, an order with opposed spins at +15.7 meV per Ni or Cr atom has a gap of about 0.3 eV, where the given order has none.", "The crystal comes out as a metal with its U, which suits insulators: a U favours moments, and an order of charges or orbitals that would open a gap can be missed."]}, "run_times": {"this_property": ["r²SCAN+U single point with band energies, 6 runs (10 atoms, 10×10×10 k-mesh, spin-polarised): from 26 s (bands at 125 k-points) to 45 s (bands at 320 k-points) on 16 vCPUs (AMD EPYC), summing to 4.0 min.", "BoltzTraP2, band interpolation and Boltzmann transport, 3 runs (10 atoms, 3 bands): from 4 s (125 irreducible k-points) to 7 s (980 irreducible k-points) on 4 vCPUs (AMD EPYC), summing to 15 s.", "Together these used 64 vCPU-minutes."]}}